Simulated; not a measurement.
{"formula": "K6IBr5", "space_group": "C2/m", "property": "band gap", "method": {"name": "HSE06, without phonons or spin–orbit coupling, but for the values that name the coupling", "program": "dft"}, "notes": ["The change that spin–orbit coupling makes to the gap is from HSE06 made self-consistent with it."], "values": {"band_gap_eV": 5.34, "gap_type": "direct", "valence_top_at": "Γ", "conduction_bottom_at": "Γ", "least_direct_gap_eV": 5.34, "band_gap_with_spin_orbit_eV": 5.09, "least_direct_gap_with_spin_orbit_eV": 5.09}, "structure": {"cell": {"a": 8.112, "b": 14.046, "c": 8.109, "beta": 109.51}, "sites": [["K", "4i", 0.2597, 0, 0.7445], ["K", "8j", 0.2421, 0.3275, 0.7441], ["I", "2a", 0, 0, 0], ["Br", "2d", 0, 0.5, 0.5], ["Br", "4g", 0, 0.3331, 0], ["Br", "4h", 0, 0.1636, 0.5]], "relaxed_in": "r²SCAN+rVV10", "starting_structure": "a calculated one from the Alexandria database"}, "ground_state": {"method": "r²SCAN+rVV10", "program": "dft", "energy_above_hull_meV_per_atom": 5, "band_gap_eV": 4.78, "band_gap_with_spin_orbit_eV": 4.55, "magnetic_order": "none"}, "notes_on_the_results": {"on_the_method": {"known_error": "In our tests on ten ionic halides to which it gave 4 to 6 eV, HSE06 was 1.1 to 2.6 eV narrower than the measured band gap."}}, "run_times": {"this_property": ["HSE06 single point with band energies (12 atoms, 18 k-points, bands at 4 k-points): 17 s on 16 vCPUs (Intel Xeon).", "HSE06 single point (12 atoms, 8 k-points): 7 s on 16 vCPUs (AMD EPYC).", "HSE06+SOC single point (12 atoms, 8 k-points): 51 s on 16 vCPUs (Intel Xeon).", "Together these used 20 vCPU-minutes."]}}